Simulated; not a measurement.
{"formula": "HfO2", "space_group": "Pca2_1", "property": "point defect", "of": {"defect": "Er on Hf's site"}, "method": {"name": "HSE06 supercell at one k-point, with the atoms relaxed from where r²SCAN left them after a search in PBEsol, and corrected for its size, with r²SCAN's changes of energy in a larger supercell of 192 atoms, with the 4f electrons of Er held in the core, as many as Er³⁺ has", "program": "VASP 6.6.1, with our DFT code for the band gap and the permittivities, and pydefect 0.10.1 for the correction", "known_error": "This sort of defect wasn't checked systematically, but donors' levels deeper than 0.1 eV were 0.3 eV from measured ones on average, and anion vacancies' 0.5 eV; any level at which the 4f shell of Er gains or loses an electron is missing, and so is any charge that needs one; it binds localised holes less deeply than our study in r²SCAN, by up to 2 eV in the widest gaps; those tests had no larger supercell and no relaxation in the hybrid. This method failed a later check on impurities of many sorts, though it would have passed without the cases in Ge. It missed 11 of 52 measured levels, and we allowed at most a fifth. With each missed one put at a band edge, it was off by 17% of the gap on average, and a guess of mid-gap by 24%. That leaves out 54 more, which it hadn't settled or hadn't been run for. Of the 33 in hosts other than Ge it missed 2, and was off by 9%, against that guess's 24%."}, "notes": ["Charges from +1 to −1 were calculated, in a supercell of 96 atoms whose images lie 10.5 Å apart. There, at one mean-value k-point, away from Γ, VASP relaxed 27 defect structures with PBEsol, and then, with r²SCAN, the best at each charge that the defect held. A relaxation stops, often at its first step in the second functional, once it is predicted to gain under 4 meV more in the first or 8 meV in the second, and that gain is counted. One that runs out of steps may have up to 50 meV left. The size correction (after Kumagai and Oba) uses a static permittivity of 19 to 24 by axis.", "The remaining notes are on the crystal's structure and ground state.", "The gap in r²SCAN is typically 20 to 30% too narrow, by our tests."], "caution": "Some of these results are doubtful; see the notes after them.", "values": {"stable_charges": null, "transition_levels": null}, "structure": {"cell": {"a": 5.247, "b": 5.031, "c": 5.06}, "sites": [["Hf", "4a", 0.0325, 0.233, 0], ["O", "4a", 0.133, 0.43, 0.3602], ["O", "4a", 0.2321, 0.9611, 0.7499]], "relaxed_in": "r²SCAN", "starting_structure": "a calculated one from the Materials Project"}, "ground_state": {"method": "r²SCAN", "program": "our DFT code", "energy_above_hull_meV_per_atom": 20, "magnetic_order": "none"}, "notes_on_the_results": {"notes": ["VASP then relaxed the perfect cell and three of the defect's structures in HSE06, on the same lattice. The perfect cell's atoms moved by up to 0.01 Å, which gained 0.02 eV, and the defect's structures were given the same moves beforehand. The valence-band top is the perfect cell's highest level, moved by r²SCAN's step from its k-point to the true top, and the gap of 6.1 eV is HSE06's by our DFT code. These values leave out spin–orbit coupling, which narrows the ground state's gap by 0.05 eV.", "With r²SCAN, VASP also relaxed the states that are stable or nearly so in a larger supercell, of 192 atoms whose images lie 14.3 Å apart, and corrected them likewise. That changed their energies by −0.02 eV at +1, 0.00 eV at 0 and −0.01 eV at −1. HSE06 wasn't run in that cell, and its energies at those charges are given the same changes.", "Its levels in HSE06 aren't settled, since not every run finished soundly.", "Counting from the valence-band top, the study from r²SCAN's energies, in the same gap, has (+1/0) unsettled at 0.40 eV; (0/−1) at 0.81 eV. That study's energy at a charge of 0 isn't plain r²SCAN's, whose self-interaction tends to spread a carrier. The trapped hole's energy is taken from its orbital, as calculated in the same structure without that carrier.", "These further numbers aren't settled. By HSE06's own states, at 0 and −1, (0/−1) lies 0.56 eV above the valence-band top.", "This defect has settled charges or levels only in r²SCAN, so no other functional confirms them.", "Across a series of dopants on Hf's site in this crystal, r²SCAN, HSE06 and DD-RSH-CAM mostly agree on the trend of the levels that all three give as values. Among 10 dopants, 29 pairs of those levels have the same charges and lie at least 5% of the gap apart in some functional, and all three put 26 of these pairs in the same order. That leaves out any level that one of them doesn't settle, on which they may agree less. On whether a dopant can turn positive, negative, both or neither anywhere in the gap, they agree for 10 of the 10 whose stable charges all three give.", "The remaining notes are on the crystal's structure and ground state.", "The crystal lies 20 meV per atom above another structure of this formula, a measured one (COD 1528988) in space group P2_1/c."]}, "run_times": {"this_property": ["Our DFT code, r²SCAN single point (12 atoms, 96 k-points): 13 s on 4 vCPUs (AMD EPYC).", "Our DFT code, HSE06 single point with band energies (12 atoms, 36 k-points, bands at 10 k-points): 60 s on 16 vCPUs (AMD EPYC).", "Our DFT code, r²SCAN single point with band energies (12 atoms, 128 k-points, bands at 4 k-points): 17 s on 4 vCPUs (AMD EPYC).", "Our DFT code, r²SCAN DFPT Γ-point phonons, permittivity and Born charges with their ground state (12 atoms, 96 k-points, further k-points of its own for the field's response): 32 s on 16 vCPUs (AMD EPYC).", "pydefect, finite-size charge corrections, 40 runs: 2 to 4 s each on 4 vCPUs, summing to 97 s.", "Its runs, timed or not, include those on the perfect crystal, and the semilocal search for the defect's structures."]}}